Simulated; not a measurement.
{"formula": "Y2MgRhO6", "space_group": "R3", "property": "magnetic ordering temperature, exchange couplings and magnons", "method": {"name": "r²SCAN fit to collinear orders' energies, with a classical Monte Carlo", "program": "The DFT code and UppASD 6.0.2", "known_error": "On insulators in our tests, it came within a quarter of the measured ordering temperature for 8 of 17, and was mostly too high."}, "notes": ["These values belong to the calculated collinear order, which may well not be the real one, and another order would have others.", "The couplings are from the energies of collinear orders, with the relaxed crystal held. 12 runs were made, in cells of up to 40 atoms. The k-meshes have 45 to 96 points. The order's distortion, which is averaged out of the structure, is left out of these runs too. It lowers the calculated order, so the model can understate that order's stability and its ordering temperature.", "The Curie–Weiss temperature is much rougher than an ordering temperature, and can have the wrong sign where couplings compete.", "With the same couplings, quantum spins S would have mean-field and Curie–Weiss temperatures (S + 1)/S times as large as these classical ones.", "The remaining notes are on the crystal's structure and ground state.", "r²SCAN can choose the wrong magnetic order, or give one to a crystal that really has none."], "caution": "Some of these results are doubtful; see the notes after them.", "values": {"neel_temperature_K": null}, "structure": {"cell": {"a": 5.472, "c": 13.603}, "sites": [["Y", "3a", 0, 0, 0], ["Y", "3a", 0, 0, 0.4973], ["Mg", "3a", 0, 0, 0.2258], ["Rh", "3a", 0, 0, 0.7194], ["O", "9b", 0.0691, 0.3427, 0.7951], ["O", "9b", 0.0729, 0.7189, 0.2966]], "relaxed_in": "r²SCAN", "starting_structure": "a calculated one from the Alexandria database"}, "ground_state": {"method": "r²SCAN", "program": "dft", "energy_above_hull_meV_per_atom": 84, "magnetic_order": "antiferromagnetic"}, "notes_on_the_results": {"notes": ["The fit is too poor for any of the figures below to be given as a value. Such a misfit comes from couplings of more than two spins, from orbitals that are filled differently in different orders, or from longer couplings than could be fitted.", "They are fitted to E = −Σ J e·e over pairs of unit vectors, so a positive J favours parallel spins. There are 3 couplings, out to 7.8 Å, which take in those of longer bonds. Of the couplings, 2 are too small to tell from none, and taken as none. The fit misses the energies by 6.6 meV per spin, where those energies span 27 meV per spin. The spins are Rh 1.0 μB, by the orders' net moments.", "The chief couplings in meV, each with the first atom's number of such neighbours and how their spins lie: Rh–Rh +1.93 (6 at 5.53 Å, 33% opposed).", "All of one atom's couplings add up to: Rh +3.86 meV. In such a sum each counts as positive where it favours this order. In the model, parallel spins lie 3.9 meV per spin below this order, with the structure held.", "Cooled in UppASD, the model ends in another collinear order, 3.9 meV per spin below this order. That gain is 66.7% of the cooled state's energy. In that state the Rh–Rh pairs at 5.53 Å that are opposed in this order have a mean cosine of +1.00. The gain is under twice what the fit misses its own energies by, so it doesn't show which state is really lower.", "In a classical Monte Carlo (UppASD) the cooled state orders at 32 K, against 45 K in mean field. That state isn't the collinear order that was calculated. The Curie–Weiss temperature is +45 K for these classical spins.", "The remaining notes are on the crystal's structure and ground state.", "Another structure of this formula, one built by analogy with a form of La₂MgRhO₆, in space group P2_1/c, lies 63 meV per atom below the crystal.", "In its magnetic order, a distortion strains the crystal by up to 1.2% and shifts atoms by up to 0.03 Å, which is averaged out in the structure that is given.", "Without a U, the gap in r²SCAN of a compound with moments on an open d shell can be several times too narrow.", "The ground state leaves out spin–orbit coupling, which is strong on Rh, and can change or remove the moments, and with them the order and any gap."]}, "run_times": {"this_property": ["r²SCAN single point, 12 runs (spin-polarised): from 8 s (20 atoms, 81 k-points) to 3.0 min (40 atoms, 48 k-points) on 16 vCPUs, summing to 16 min.", "UppASD, classical Heisenberg Monte Carlo temperature scan with the model's ground state (2 spins and 6 couplings per cell, supercells of some thousands of spins): 40 s on 16 vCPUs (AMD EPYC).", "Together these used 4.4 vCPU-hours."]}}